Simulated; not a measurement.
{"formula": "Sc8PTe4S3", "space_group": "R-3m", "property": "optical response and colour of a metal", "method": {"name": "r²SCAN", "program": "dft", "known_error": "In our tests on 21 metals, its reflectance near 633 nm missed the measured one by 4 percentage points in the median, but by 19 to 28 in copper, TiN and AuAl₂, and in an earlier test by 38 in VN."}, "notes": ["The spectrum is that of independent particles, without local fields or spin–orbit coupling. The free electrons' damping isn't calculated, but taken as 0.1 eV. The transitions between bands are smeared by 0.1 eV, and their lifetimes, which would smooth peaks and dips, are left out.", "A reflectance is a flat surface's at normal incidence, and the colour is that of its mirror reflection in daylight. They and ε are means over polarisations. The film is free-standing and has that mean ε, and the sunlight is AM1.5G. The sphere is far smaller than the wavelength, and a value for a range is a mean over photon energy. The dip is the lowest clear local minimum from 390 to 750 nm, and its place is only rough.", "The lowest plasmon is taken as the first energy at which ε₁ rises through zero with an ε₂ under 2, or under 5 if that zero is sharp. The strongest peak of energy loss can lie far higher. Over 8 eV ε₁ often grazes zero, so the plasmon can be many eV wide, and another zero could have counted. Its energy hasn't been tested against measurement."], "values": {"unscreened_plasma_energy_of_free_electrons_eV": 2.72, "least_unscreened_plasma_energy_over_polarisations_eV": 1.54, "polarisation_of_plasmon_and_onset": "across c", "lowest_plasmon_eV": 17.83, "interband_onset_eV": null, "reflectance_percent": {"450 nm": 25, "550 nm": 37, "633 nm": 43, "650 nm": 42}, "permittivity_at_633_nm": {"ε1": 3.2, "ε2": 15}, "dip_in_reflectance": {"wavelength_nm": 450, "reflectance_percent": 25}, "interband_ε2": {"0.5 eV": 62, "0.75 eV": 24, "1 eV": 8.4, "1.25 eV": 7.0, "1.5 eV": 8.2, "2 eV": 14, "3 eV": 6.0, "5 eV": 7.6}, "colour_CIELAB": {"L*": 67, "a*": 3, "b*": 15, "C*": 15}, "sunlight_absorbed_by_an_opaque_piece_percent": 54, "daylight_through_a_10_nm_film_percent": 43, "width_of_hyperbolic_range_eV": 0.57, "absorption_of_a_small_sphere_in_water_um2_per_um3": {"400 to 700 nm": 19, "700 to 1350 nm": 11}, "mean_interband_ε2_from_800_to_2500_nm": 18}, "structure": {"cell": {"a": 7.753, "c": 19.781}, "sites": [["Sc", "6c", 0, 0, 0.2668], ["Sc", "18h", 0.1648, 0.8352, 0.0668], ["P", "3a", 0, 0, 0], ["Te", "3b", 0, 0, 0.5], ["Te", "9d", 0.5, 0, 0.5], ["S", "9e", 0.5, 0, 0]], "relaxed_in": "r²SCAN", "starting_structure": "a calculated one from the Alexandria database"}, "ground_state": {"method": "r²SCAN", "program": "dft", "energy_above_hull_meV_per_atom": 42, "magnetic_order": "none"}, "notes_on_the_results": {"notes": ["The free electrons' plasma energy is 2.72 eV (3.1 across c and 1.5 along c). The plasmon is given for light polarised across c, where the crystal conducts best. That polarisation's ε₁ first rises through zero at 1.65 eV, but with an ε₂ of 6.9 that is too damped to count as a plasmon. The lowest zero that is sharp, or has little loss, is the plasmon at 17.83 eV.", "Up to 8 eV, the mean ε₂ of the transitions between bands has local peaks of 15 at 1.9 eV and 8.9 at 4.0 eV. For light polarised across c, the ε₂ of the transitions between bands is already over 1 at 0.3 eV, the lowest energy that is looked at, so no onset is given. A clear window, in which it stays under 1 just above the plasmon, is looked for only where the plasmon lies under 5 eV.", "At 633 nm, by axis, ε is 0.86 + 8.1i across c and 8.0 + 28i along c. Depending on the polarisation, it reflects 37% across c and 56% along c, a contrast of 19 points.", "Between 0.5 and 5 eV, a small sphere of it in water absorbs with its most prominent peak at 2.36 eV, where its cross-section for each volume is 23 μm² per μm³ and ε is 1.6 + 5.4i for the polarisation that absorbs most. By 5 eV that cross-section has risen further, to 47. The sphere's plasmon needs ε₁ near −3.5 and a small ε₂.", "From 0.70 eV to 1.27 eV the crystal is hyperbolic: ε₁ is negative for one polarisation and positive for another, and in both larger in size than ε₂. The loss matters least at 0.96 eV, where ε is −24 + 13i across c and 16 + 5.4i along c. Its lower end is set by the negative ε₁, and just beyond it ε is −49 + 51i across c. Its upper end is set by the negative ε₁, and just beyond it ε is −7.0 + 7.2i across c."]}, "run_times": {"this_property": ["r²SCAN single point with independent-particle optics (16 atoms, 6×6×6 k-mesh, 226 bands, k·p interpolation between the k-points): 4.0 min on 4 vCPUs (Intel Xeon)."]}}